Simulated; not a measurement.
{"formula": "Ru2B3", "space_group": "P6_3/mmc", "property": "plasma frequency and Fermi velocity", "method": {"name": "r²SCAN", "program": "The DFT code and BoltzTraP2 26.3.1", "known_error": "In our tests on 28 metals, its plasma frequencies missed the measured ones by 13% in the median and were mostly too high, most of all in the magnets Fe and FeSn, at 1.7 and 2.6 times the measured."}, "notes": ["BoltzTraP2 interpolated the bands from 1152 irreducible k-points. The sums over the Fermi surface are at 300 K, without spin–orbit coupling. The plasma frequency is Drude's, unscreened. All electrons are taken to have one mean free path λ, which isn't calculated. Correlations that make electrons heavier are left out."], "structure": {"cell": {"a": 2.907, "c": 12.769}, "sites": [["Ru", "4f", "1/3", "2/3", 0.64], ["B", "2c", "1/3", "2/3", 0.25], ["B", "4f", "1/3", "2/3", 0.0307]], "relaxed_in": "r²SCAN", "starting_structure": "a measured one from the Crystallography Open Database"}, "values": {"plasma_frequency_eV": 4.9, "rms_fermi_velocity_1e5_m_per_s": 6.78, "resistivity_times_mean_free_path_1e-16_ohm_m2": 14.7, "lowest_plasma_frequency_eV": 4.26, "highest_plasma_frequency_eV": 5.19, "resistivity_times_mean_free_path_along_best_axis_1e-16_ohm_m2": 13.2, "resistivity_times_mean_free_path_along_worst_axis_1e-16_ohm_m2": 19.4}, "ground_state": {"method": "r²SCAN", "program": "dft", "energy_above_hull_meV_per_atom": 0, "magnetic_order": "none"}, "notes_on_the_results": {"notes": ["The plasma frequency is 5.19 eV in the ab plane and 4.26 along c, with a root mean square of 4.90.", "The resistivity times λ is 13.2 × 10⁻¹⁶ Ω m² in the ab plane and 19.4 along c, with a harmonic mean of 14.7."]}, "run_times": {"this_property": ["r²SCAN single point with band energies (10 atoms, 588 k-points, bands at 90 k-points): 6 s on 4 vCPUs (AMD EPYC).", "r²SCAN single point with band energies, 6 runs (10 atoms, 588 k-points): from 4 s (bands at 320 k-points) to 21 s (bands at 1,152 k-points) on 16 vCPUs, summing to 48 s.", "BoltzTraP2, band interpolation and Boltzmann transport, 4 runs (10 atoms, 4 bands): from 14 s (90 irreducible k-points) to 25 s (1,152 irreducible k-points) on 4 vCPUs (AMD EPYC), summing to 73 s.", "Together these used 18 vCPU-minutes."]}}